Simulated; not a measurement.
{"formula": "Sc5In4", "space_group": "P6_3/mcm", "property": "magnetic ordering temperature, exchange couplings and magnons", "method": {"name": "r²SCAN linear response, with a classical Monte Carlo", "program": "The DFT code and UppASD 6.0.2"}, "notes": ["The spins are turned slightly, with all the electrons free to relax, and the energy is mapped on E = −Σ J e·e over pairs of unit vectors, so a positive J favours parallel spins.", "The Curie–Weiss temperature is much rougher than an ordering temperature, and can have the wrong sign where couplings compete.", "A coupling's neighbours are the number of such pairs that an atom of its first site has, on average.", "An element's sites are numbered as they come in the structure."], "caution": "Some of these results are doubtful; see the notes after them.", "structure": {"cell": {"a": 8.749, "c": 6.251}, "sites": [["Sc", "4d", "1/3", "2/3", 0], ["Sc", "6g", 0.2919, 0, 0.25], ["In", "2b", 0, 0, 0], ["In", "6g", 0.6274, 0, 0.25]], "relaxed_in": "r²SCAN", "starting_structure": "a calculated one from the Alexandria database"}, "values": {"curie_temperature_K": 43, "mean_field_temperature_K": 60, "curie_weiss_temperature_K": 60, "model_keeps_the_order": true, "magnon_bandwidth_meV": 101, "spin_wave_stiffness_meV_Å2": 257, "exchange_stiffness_pJ_per_m": 0.48, "mean_spins_with_what_they_induce_μB": {"Sc1": 0.49}, "chief_couplings": [{"pair": "Sc1–Sc1", "distance_Å": 3.13, "neighbours": 2, "J_meV": 3.15}, {"pair": "Sc1–Sc1", "distance_Å": 5.05, "neighbours": 3, "J_meV": 2.02}, {"pair": "Sc1–Sc1", "distance_Å": 5.94, "neighbours": 6, "J_meV": 0.56}, {"pair": "Sc1–Sc1", "distance_Å": 6.25, "neighbours": 2, "J_meV": -0.23}, {"pair": "Sc1–Sc1", "distance_Å": 8.04, "neighbours": 6, "J_meV": -0.23}, {"pair": "Sc1–Sc1", "distance_Å": 8.75, "neighbours": 6, "J_meV": 0.15}, {"pair": "Sc1–Sc1", "distance_Å": 9.38, "neighbours": 2, "J_meV": 0.53}]}, "ground_state": {"method": "r²SCAN", "program": "dft", "energy_above_hull_meV_per_atom": 31, "magnetic_order": "ferromagnetic", "kind_of_order_is_decided_in_this_method": false}, "notes_on_the_results": {"notes": ["No d or f shell in it has a moment of over 0.25 μB, so the model takes the atoms with the largest moments for its spins. Such moments needn't act as rigid spins, so its temperatures may be far off.", "In this calculation it is a metal. The moment on Sc2 (0.13 μB) counts as induced, and not as a spin. Induced moments are by Hirshfeld's partitioning.", "All of one atom's couplings add up to: Sc1 +15.4 meV. The model fades them out between 12 and 24 Å, and each sum is of the faded ones, though the chief couplings are given whole.", "In the model this order is stable against every small turn, so no spiral, canting or other order lies lower.", "Moments this small change their size as they turn, which the model leaves out, so the temperatures may be wrong by a factor of two or more.", "The magnons are from linear spin-wave theory without anisotropy. The higher magnons would be broadened by the electrons' spin flips. The model holds these small moments at a fixed size, so its magnons may be far off.", "The response is on a k-mesh of 288 points, with a smearing of 0.1 eV.", "A metal's distant couplings converge slowly. In our test on 142 metals of up to 16 atoms, by the force theorem, a k-mesh 1.5 times as fine, with the couplings faded out by 36 Å, changed the mean-field temperature by a median 1%. It changed those stiffnesses and magnon speeds that we would give as values by a median 3%, and one in ten by over 14%, and it reversed the order's stability against small turns in 9 of the metals.", "The remaining notes are on the crystal's structure and ground state.", "The magnetic order is undecided, since the lowest states are too close to rank with confidence. DFT often gives a metal weak moments that the real one lacks, so this one's may not be real."]}, "run_times": {"this_property": ["r²SCAN single point (18 atoms, 45 k-points, spin-polarised, light settings): 34 s on 4 vCPUs (Intel Xeon).", "r²SCAN single point with exchange couplings (18 atoms, 288 k-points, spin-polarised): 21 min on 16 vCPUs (Intel Xeon).", "UppASD, classical Heisenberg Monte Carlo temperature scan with the model's ground state and spin waves (4 spins and 1,186 couplings per cell, supercells of some thousands of spins): 4.0 min on 2 vCPUs (AMD EPYC).", "Together these used 5.8 vCPU-hours."]}}